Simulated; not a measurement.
{"fragment": "NO", "formula": "NO", "face": "CsCl-type RuSi(110)", "about": "Part of a network of reactions for the thermal atomic layer deposition of RuSi on itself. The slab was cut from the crystal at rev-vdW-DF2's lattice (a = 2.931 Å), and is 6.3 Å thick, with its lowest 50% of atoms held and Ru and Si outermost. In rev-vdW-DF2 it had the lowest surface energy of 8 endings of 5 low-index faces that aren't polar, each in its smallest cell, at chemical potentials midway between those of the film's equilibria with its two neighbouring solids. In rev-vdW-DF2's tests of this slab with Cl, CO and an adatom, a finer k-mesh than the energies' moved an energy of adsorption by up to 0.03 eV (1.5%), a wider cell (where the site was the same) by 0.02 eV (1.1%), and more held layers by 0.04 eV (2.2%), where the percentages are of those energies' mean size. The film is taken to be this form of the crystal, though it may grow in another, or be amorphous.", "method": "Plane-wave PAW DFT. rev-vdW-DF2 made the structures and vibrations, from starts that learned potentials proposed, and r²SCAN+rVV10, optB88-vdW and RPBE are single points on those structures. optB88-vdW is close kin to rev-vdW-DF2, so their agreement shows little, and RPBE has no dispersion, so it binds large fragments too weakly. A star marks what is adsorbed. Each fragment is alone in its cell on a clean face, where a film that grows is crowded and rough. Energies are electronic, with no zero-point energy unless they say so. The slab is Ru32Si32, with its lowest 32 atoms held, in a cell of 0.97 nm² by 22.5 Å, with a dipole correction. Its k-mesh is 2×2 shifted for structures and 3×3 for energies, which are extrapolated from a Gaussian smearing of 0.2 eV. Each energy had a search for lower electronic states. rev-vdW-DF2's also tested for a magnet, and the other methods have spin only where it found one. Free molecules and solids were relaxed in rev-vdW-DF2 too, in cells and meshes of their own, and each method has one cutoff for them and the slab. Atoms count as bonded within 1.22 times the sum of their covalent radii plus 0.1 Å, and hollows of different stacking aren't told apart. Wavenumbers are with the slab held still, so by the reduced mass the stretch of a bond to one of its atoms is too low, by up to about half where that atom is much the lighter.", "search": "The learned potential PET-MAD relaxed 40 starts, which were made by docking it at random sites. It then tried 16 changes to the lowest. Another learned potential relaxed 48 more starts. DFT relaxed 4 of the proposed structures.", "known_errors": ["Against 9 binding energies of H, O and small molecules on Ru, Rh and Ir, derived from measurements, the mean absolute error was 0.33 eV (29% of the mean size) in rev-vdW-DF2, 0.49 (43%) in r²SCAN+rVV10, 0.33 (29%) in optB88-vdW and 0.29 (25%) in RPBE. In rev-vdW-DF2, all of them were too strong. RPBE's error is mostly that of NH₃ and two alkanes, which it binds too weakly or not at all. In rev-vdW-DF2, 7 differences between them of over 0.2 eV (0.61 on average) were 25% off, and 100% had the right sign. So rev-vdW-DF2 missed our pass mark (0.2 eV and 25%, with differences under 50% off and 85% right in sign). Trends between faces are barely tested. No measured case had a halogen, a precursor or a large ligand, or was on Mo or a compound.", "A random 75 early fragments were searched again, about three times as hard and from another seed. In rev-vdW-DF2 that found a state over 0.1 eV lower (3% of a mean formation energy) in 6 of them, by at most 0.8 eV. The larger ones among them had had about 50 to 65 starts on PET-MAD, where later ones have 112."], "adsorption_energy_eV": {"reaction": "NO(g) → NO*", "unpaired_electrons_in_the_gas": 1, "rev-vdW-DF2": -2.03, "r²SCAN+rVV10": -1.92, "optB88-vdW": -1.97, "RPBE": -1.58, "range": "0.45 eV, 24% of their mean size (0.11 eV without RPBE)", "signs": "agree"}, "formation_energy_eV": {"reaction": "NH3(g) + H2O(g) → NO* + 2.5 H2(g)", "rev-vdW-DF2": 2.18, "r²SCAN+rVV10": 2.54, "optB88-vdW": 2.13, "RPBE": 2.51, "range": "0.41 eV, 18% of their mean size (0.41 eV without RPBE)", "signs": "agree"}, "desorption": {"about": "Whole, by detailed balance with an ideal gas, assuming that every collision sticks with no barrier, on 15 sites a nm². It may react sooner. The adsorbate's atoms vibrate harmonically on a rigid slab, with imaginary modes and those under 50 cm⁻¹ raised to that, which understates the entropy of what is loosely bound.", "°C": [200, 300, 400], "rev-vdW-DF2_zero_point_change_on_adsorbing_eV": 0.08, "free_energy_of_adsorption_at_10_Pa_eV": {"rev-vdW-DF2": [-0.83, -0.59, -0.36], "r²SCAN+rVV10": [-0.72, -0.48, -0.25], "optB88-vdW": [-0.77, -0.53, -0.3], "RPBE": [-0.38, -0.14, 0.09]}, "log10_rate_constant_per_s": {"rev-vdW-DF2": [-4.7, -1.1, 1.4], "r²SCAN+rVV10": [-3.5, -0.1, 2.3], "optB88-vdW": [-4.0, -0.5, 1.9], "RPBE": [0.1, 2.9, 4.8], "range": [4.8, 4.0, 3.4], "range_without_RPBE": [1.2, 1.0, 0.9]}}, "in_rev-vdW-DF2": {"bonded": "N to 1 Ru", "bonds_to_the_slab_Å": {"N1–Ru(s)": [1.77]}, "own_bonds_Å": {"N1–O2": 1.16}, "bader_charge_e": -0.27, "bader_charges_e": {"N1": 0.08, "O2": -0.36}, "work_function_eV": {"clean": 5.14, "with_it": 5.06}, "d_band_centre_of_the_bonded_atoms_when_clean_eV": -1.33, "largest_move_of_a_slab_atom_Å": 0.36, "wavenumbers_cm-1": "54 59 391 442 496 1799", "poses_and_their_eV_above_it_on_the_structures_mesh": [["N to 1 Ru", 0.0], ["N to 2 Ru and 1 Si; O to 1 Ru", 0.34], ["N to 2 Ru and 1 Si", 0.43], ["N to 1 Ru and 1 Si; O to 1 Ru and 1 Si", 0.75]], "structure_Å": "N1 0.00 0.00 1.98; O2 0.00 0.00 3.15; Ru(s) 0.00 0.00 0.21"}, "run_times": ["a search for a fragment's poses with the learned potential PET-MAD (66 atoms): 197 s on 16 vCPUs (Intel Xeon).", "relaxations with a learned potential, and not DFT (66 atoms): 6 s on one shared H100.", "rev-vdW-DF2 relaxation of a slab, 5 runs (64 to 66 atoms): 22 to 173 s each on 16 vCPUs (AMD EPYC, Intel Xeon).", "rev-vdW-DF2 single point on a slab, with a search for lower electronic states, 3 runs (64 to 66 atoms): 13 to 134 s each on 16 vCPUs (AMD EPYC).", "r²SCAN+rVV10 single point on a slab, with a search for lower electronic states, 2 runs (64 to 66 atoms): 57 to 81 s each on 16 vCPUs (AMD EPYC).", "optB88-vdW single point on a slab, with a search for lower electronic states, 2 runs (64 to 66 atoms): 25 to 33 s each on 16 vCPUs (AMD EPYC).", "RPBE single point on a slab, with a search for lower electronic states, 2 runs (64 to 66 atoms): 15 to 62 s each on 16 vCPUs (AMD EPYC, Intel Xeon).", "rev-vdW-DF2 force constants of an adsorbate by finite differences in the DFT code (66 atoms): 93 s on 16 vCPUs (AMD EPYC)."]}